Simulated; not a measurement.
{"formula": "SrFeO3", "space_group": "C2/m", "property": "effective masses", "method": {"name": "r²SCAN+U without spin–orbit coupling or phonons, as the bare bands' conductivity masses, averaged over each edge's carriers at 300 K", "program": "The DFT code and BoltzTraP2 26.3.1"}, "notes": ["A carrier's mass is the harmonic mean over directions.", "The distance to the next band is the least at one k-point, among the states within 0.1 eV of the edge.", "The masses are averaged over magnetic domains.", "The moments are held in their order, which a real crystal may have lost at 300 K. Another order, even of nearly the same energy, can halve or double a heavy mass.", "These masses can depend strongly on the U, and with the same U two codes differed by a quarter in one of our tests. Real carriers in such a crystal may hop as small polarons, which are left out.", "The remaining notes are on the crystal's structure and ground state.", "In our tests on oxides, the gap in r²SCAN with a U missed measured ones by 0.5 eV on average, and was about as often too wide as too narrow.", "r²SCAN+U can choose the wrong magnetic order, or give one to a crystal that really has none."], "caution": "Some of these results are doubtful; see the notes after them.", "values": {"electron_mass_mₑ": 20, "electron_masses_by_direction_mₑ": {"at 2° from the normal to the ab plane": 11, "at 2° from a": 32, "along b": 37}, "electron_density_of_states_mass_mₑ": 16, "effective_density_of_conduction_states_at_300_K_per_cm3": 1.6e+21, "distance_to_the_next_conduction_band_of_its_spin_eV": 0.02, "hole_mass_mₑ": 5.1, "hole_masses_by_direction_mₑ": {"at 3° from the normal to the bc plane": 3.8, "along b": 4.0, "at 3° from c": 13}, "hole_density_of_states_mass_mₑ": 7.2, "effective_density_of_valence_states_at_300_K_per_cm3": 4.8e+20, "distance_to_the_next_valence_band_of_its_spin_eV": 0.21}, "structure": {"cell": {"a": 12.331, "b": 3.792, "c": 6.421, "beta": 106.41}, "sites": [["Sr", "4i", 0.1228, 0, 0.3314], ["Fe", "4i", 0.3412, 0, 0.1283], ["O", "4i", 0.1736, 0, 0.9765], ["O", "4i", 0.339, 0, 0.4137], ["O", "4i", 0.4954, 0, 0.8829]], "relaxed_in": "r²SCAN+U (U = 2.5 eV on Fe)", "starting_structure": "a calculated one from the Alexandria database"}, "ground_state": {"method": "r²SCAN+U", "program": "dft", "energy_above_hull_meV_per_atom": 148, "magnetic_order": "antiferromagnetic"}, "notes_on_the_results": {"notes": ["The magnetic cell is twice as large as the crystal's primitive cell. That folds the bands, so the next band can be the same one, brought from another wavevector.", "The remaining notes are on the crystal's structure and ground state.", "The crystal lies 148 meV per atom above another structure of this formula, one from the Materials Project in space group Pm-3m."], "on_the_method": {"known_error": "We have no test on magnets or on bands as narrow as its electrons' and holes', whose masses depend strongly on the functional and the U, and whose real carriers often hop as small polarons."}}, "run_times": {"this_property": ["r²SCAN+U single point with band energies, 5 runs (20 atoms, 150 k-points, spin-polarised): from 26 s (bands at 1 k-point) to 75 s (bands at 312 k-points) on 16 vCPUs, summing to 4.4 min.", "BoltzTraP2, band interpolation and Boltzmann transport (20 atoms, 20 bands, 378 irreducible k-points): 10 s on 4 vCPUs (AMD EPYC).", "Together these used 71 vCPU-minutes."]}}